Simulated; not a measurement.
{"formula": "Sm2O2(CN2)", "space_group": "P-3m1", "property": "Seebeck coefficient against doping and temperature", "of": {"carriers": "holes"}, "method": {"name": "Boltzmann equation at a constant relaxation time, on HSE06's bands without spin–orbit coupling, as our own script fitted them to its levels and r²SCAN's", "program": "Our DFT code and BoltzTraP2 26.3.1", "known_error": "In our only tests with gaps over 1 eV in r²SCAN, on three oxides and TiCoSb, whose gaps reach 2.2 eV, it fell short of all 14 measured coefficients, typically by a third. Those tests were with spin–orbit coupling. Our checks add no k-points between the lines that a note describes, so a value can occasionally be off by several times what they show, above all where many bands cross near an edge, as in a supercell."}, "notes": ["Each mass is that of one parabolic band with as many holes and the same conductivity or Seebeck coefficient.", "The values without an axis are for grains of all orientations side by side.", "While one sign of carrier conducts, the coefficient depends on how the relaxation time changes with energy, and not on its length. The second set of values has scattering in proportion to the density of states, which in doped crystals missed measurements by more, nearly always falling short, and sometimes had the wrong sign.", "Doping only moves the Fermi level in the static crystal's bands, which is crude at 10²¹ per cm³. Phonon drag and polarons are left out, and whether the crystal can be so doped or so heated isn't calculated.", "The remaining notes are on the crystal's structure and ground state.", "Sm is calculated as trivalent, with its 4f electrons held in the core, so their moment and levels are left out. Its PAW file is pslibrary's, regenerated with an added f projector that was set by agreement with VASP.", "Sm's empty 4f level may really lie below the conduction band, and narrow the gap.", "The gap in r²SCAN is usually too narrow, unless a real 4f level lies inside it."], "caution": "Some of these results are doubtful; see the notes after them.", "values": {"net_doping_per_cm3": [1e+18, 1e+19, 1e+20, 1e+21], "seebeck_coefficient_microvolt_per_K": {"300 K": [720, 521, 324, 134], "600 K": [794, 596, 398, 204], "900 K": [838, 640, 442, 246]}, "seebeck_coefficient_with_scattering_by_density_of_states_microvolt_per_K": {"300 K": [696, 498, 300, 112], "600 K": [761, 562, 364, 169], "900 K": [799, 601, 402, 206]}, "seebeck_coefficient_by_axis_microvolt_per_K": {"a": {"300 K": [721, 523, 325, 132], "600 K": [782, 583, 385, 187], "900 K": [814, 616, 418, 219]}, "c": {"300 K": [716, 518, 321, 140], "600 K": [819, 621, 423, 235], "900 K": [876, 678, 480, 285]}}, "conductivity_over_relaxation_time_1e18_per_ohm_m_s": {"300 K": [0.0099, 0.099, 1.0, 10], "600 K": [0.0099, 0.099, 0.99, 9.9], "900 K": [0.0094, 0.094, 0.94, 9.3]}, "conductivity_over_relaxation_time_by_axis_1e18_per_ohm_m_s": {"a": {"300 K": [0.01, 0.1, 1.0, 11], "600 K": [0.01, 0.1, 1.0, 9.7], "900 K": [0.0087, 0.087, 0.87, 8.3]}, "c": {"300 K": [0.0092, 0.092, 0.91, 9.1], "600 K": [0.0098, 0.098, 0.99, 10], "900 K": [0.011, 0.11, 1.1, 11]}}, "fermi_level_below_the_valence_band_top_eV": {"300 K": [-0.16, -0.1, -0.04, 0.05], "600 K": [-0.36, -0.24, -0.12, 0.02], "900 K": [-0.58, -0.4, -0.22, -0.03]}, "conductivity_mass_in_electron_masses": {"300 K": [2.8, 2.8, 2.8, 2.8], "600 K": [2.8, 2.8, 2.8, 2.9], "900 K": [3.0, 3.0, 3.0, 3.0]}, "seebeck_mass_in_electron_masses": {"300 K": [5.8, 5.8, 5.7, 5.2], "600 K": [5.1, 5.1, 5.1, 5.0], "900 K": [4.8, 4.8, 4.8, 4.7]}, "highest_power_factor_over_relaxation_time_1e10_W_per_m_K2_s": {"300 K": 19, "600 K": 41, "900 K": 56}, "doping_at_that_power_factor_per_cm3": {"300 K": 8e+20, "600 K": 1e+21, "900 K": 1e+21}, "seebeck_coefficient_at_that_power_factor_microvolt_per_K": {"300 K": 155, "600 K": 204, "900 K": 246}, "gap_of_these_bands_eV": 5.05}, "structure": {"cell": {"a": 3.828, "c": 8.269}, "sites": [["Sm", "2d", "1/3", "2/3", 0.3207], ["C", "1a", 0, 0, 0], ["O", "2d", "1/3", "2/3", 0.6031], ["N", "2c", 0, 0, 0.1485]], "relaxed_in": "r²SCAN", "starting_structure": "a calculated one from the Materials Project"}, "ground_state": {"method": "r²SCAN", "program": "our DFT code", "energy_above_hull_meV_per_atom": 0, "magnetic_order_without_4f_moments": "none"}, "notes_on_the_results": {"notes": ["The bands are r²SCAN's, corrected by a fit to HSE06's own levels at 60 k-points. Near the edges the fit misses a point that is left out of it by about 1 meV, on average.", "The bands have a gap of 5.05 eV, against a gap of 4.21 eV in r²SCAN. The 4f electrons of Sm are held in the core. That leaves out their moments, which would scatter the carriers, and their levels, which may lie in the gap and trap them.", "Within 0.3 eV of their top, the valence bands have maxima at Γ (one valley, shared by 2 bands).", "These bands leave out spin–orbit coupling, which our DFT code can't give with the PAW files that we made to hold 4f in the core. It would change the coefficient wherever it splits or moves a band's edge, and may well split the holes', which several bands share. In VASP's r²SCAN, the bands have a gap of 4.19 eV with it, and a gap of 4.22 eV without.", "The sums count the calculated bands' states within 1.2 eV of the band edges, with BoltzTraP2's limit on the Fermi function's argument (fd._FD_XMAX) set to 60. For the second set, our script finds the mean squared velocity at each energy in bins of 0.005 meV, on up to eight randomly shifted k-meshes.", "BoltzTraP2 interpolated the bands from 853 k-points that symmetry leaves distinct, and misses further points near the edges by about 1 meV. The crystal's lattice planes lie up to 8.3 Å apart, so each k-point near a band edge was put on a line of 16 across the zone, at right angles to those planes. As a check, the sums were repeated with lines of half as many, and with a Fourier series that is smoother from one line to the next, each time with other random shifts. That changes the given tables of Seebeck coefficients and conductivities by 4% or less, with a coefficient's size taken as at least 86 μV/K and at most 500.", "The highest power factor is sought among the dopings of 10¹⁷ to 10²¹ per cm³ that give the coefficient the carriers' own sign, and leave the Fermi level within 0.5 eV of the gap. At 600 and 900 K it is still rising at one of those limits."]}, "run_times": {"this_property": ["Our DFT code, r²SCAN single point with band energies, 3 runs (7 atoms, 108 k-points): from 7 s (bands at 54 k-points) to 12 s (bands at 133 k-points) on 4 vCPUs (Intel Xeon), summing to 28 s.", "Gaussian-process model of a hybrid's correction to the bands, 3 runs: 1 s each on 4 vCPUs (AMD EPYC), summing to 3 s.", "Our DFT code, HSE06 single point with band energies, 2 runs (7 atoms, 75 k-points, light settings): 61 s (bands at 28 k-points) and 69 s (bands at 20 k-points) on 16 vCPUs (AMD EPYC).", "Our DFT code, r²SCAN single point with band energies, 3 runs (7 atoms, 108 k-points): from 10 s (bands at 241 k-points) to 11 s (bands at 240 k-points) on 16 vCPUs (Intel Xeon), summing to 31 s.", "BoltzTraP2, band interpolation and Boltzmann transport, 3 runs (7 atoms, 5 bands): from 17 s (433 irreducible k-points) to 23 s (853 irreducible k-points) on 4 vCPUs (Intel Xeon), summing to 61 s.", "BoltzTraP2, band interpolation and search for valleys (7 atoms, 5 bands, 137 irreducible k-points): 4 s on 4 vCPUs (Intel Xeon).", "Together these used 49 vCPU-minutes."]}}